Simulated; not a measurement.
{"formula": "Cu3In2GaSe6", "space_group": "C2", "property": "point defect", "of": {"defect": "N on Se's site", "site": ["Se", "4c", 0.2326, 0.1303, -0.0034]}, "method": {"name": "DD-RSH-CAM supercell at one k-point, with the atoms held where r²SCAN left them after a search in PBEsol, and corrected for its size", "program": "VASP 6.6.1, with our DFT code for the band gap and the permittivities, and pydefect 0.10.1 for the correction", "known_error": "Four deep acceptors' levels were 0.4 to 1.2 eV deeper than measured."}, "notes": ["Only the nearest neighbours are listed, so longer bonds may be left out.", "A shallow level's depth isn't the hybrid's own, since the model takes its mass and permittivity from the study in r²SCAN.", "The remaining notes are on the crystal's structure and ground state.", "r²SCAN puts Cu's and Ag's filled d levels too high, so such a compound's gap is typically 0.6 to 1.1 eV too narrow, and can close."], "caution": "Some of these results are doubtful; see the notes after them.", "structure": {"cell": {"a": 8.107, "b": 11.491, "c": 12.828, "beta": 108.41}, "sites": [["Cu", "2a", 0, 0, 0], ["Cu", "2b", 0, 0.2508, 0.5], ["Cu", "4c", 0.1661, 0.502, 0.3288], ["Cu", "4c", 0.1717, 0.7517, 0.8412], ["In", "2a", 0, 0.501, 0], ["In", "2b", 0, 0.7516, 0.5], ["In", "4c", 0.1656, 1.0014, 0.3295], ["Ga", "4c", 0.1659, 0.2509, 0.8318], ["Se", "4c", 0.0745, 0.6287, 0.6802], ["Se", "4c", 0.0765, 0.8686, 0.1552], ["Se", "4c", 0.089, 0.3692, 0.1752], ["Se", "4c", 0.0968, 0.1321, 0.6652], ["Se", "4c", 0.2306, 0.3798, 0.4897], ["Se", "4c", 0.2326, 0.1303, -0.0034]], "relaxed_in": "r²SCAN", "starting_structure": "a calculated one from the Materials Project"}, "values": {"host_band_gap_eV": 1.38, "stable_charges": [0, -1], "transition_levels": [{"charges": "0/-1", "above_valence_band_eV": 0.04, "below_conduction_band_eV": 1.34, "kind": "shallow acceptor"}]}, "ground_state": {"method": "r²SCAN", "program": "our DFT code", "energy_above_hull_meV_per_atom": 4, "magnetic_order": "none"}, "notes_on_the_results": {"notes": ["Those differ slightly, which adds to the error of any difference between the runs, and can by itself fail a check.", "Charges from +1 to −1 were calculated, in a supercell of 72 atoms whose images lie 11.5 Å apart. There, at one mean-value k-point, away from Γ, VASP relaxed ten defect structures with PBEsol, and then, with r²SCAN, the best at each charge that the defect held. A relaxation stops, often at its first step in the second functional, once it is predicted to gain under 4 meV more in the first or 8 meV in the second, and that gain is counted. One that runs out of steps may have up to 50 meV left. The size correction (after Kumagai and Oba) uses a static permittivity of 11.7 to 12.3 by axis, from our DFT code's perturbation theory with r²SCAN. That functional gives this crystal a direct gap of only 0.20 eV, so the permittivity is a rough one, from a coarse k-mesh that avoids the points of high symmetry. Of three sites it is on the one that is lowest at a charge of −1, by 0.04 and 0.16 eV in PBEsol. Its other charges were started only there, and on another site its levels may differ. Of the six sites that Se has, only three were calculated.", "VASP then ran DD-RSH-CAM on two of the defect's structures and on the perfect cell, with the atoms held. Those are the states that were stable in r²SCAN or might become so, and the hybrid hasn't tested any other charge. The valence-band top is the perfect cell's highest level, moved by r²SCAN's step from its k-point to the true top, and the gap of 1.4 eV is DD-RSH-CAM's by our DFT code. DD-RSH-CAM's share of exact exchange falls from 100% at short range to 9% at long range, which is the inverse of the crystal's electronic permittivity, and is half way between at 0.4 Å. In our tests DD-RSH-CAM gives Cu₂O its measured gap, but makes those of CuCl, CuBr and CuI 0.5 to 0.8 eV too wide.", "As the Fermi level rises through the gap, the defect's charge goes from 0 to −1. (0/−1) is shallow: no deeper state of its hole was found, and a hydrogen-like model with a calculated band mass of 0.46 free-electron masses binds it by roughly 0.043 eV. No positive state was found to be stable in the gap.", "Counting from the valence-band top, the study from r²SCAN's energies, in HSE06's gap of 1.0 eV, has (0/−1) shallow, about 0.043 eV from the valence-band top by a hydrogen-like model.", "At a charge of −1, it has 1 Ga at 1.91 Å, 2 Cu at 1.96 Å and 1 In at 2.13 Å, where Se had 2 Cu at 2.42 Å, 1 Ga at 2.44 Å and 1 In at 2.62 Å.", "In DD-RSH-CAM some of the charge is in a band at a charge of 0, so that state is left out.", "At a charge of −1, DD-RSH-CAM leaves a force of 1.0 eV/Å, net of any in the perfect cell, on an atom, so that state might gain up to some tenths of an eV by relaxing.", "These further numbers aren't settled. A state at a charge of 0 isn't counted, since some of the charge is in a band. If it is counted, then by DD-RSH-CAM's own states, at 0 and −1, (0/−1) lies 0.10 eV above the valence-band top. The energy of so spread a hole depends on the cell. At its one k-point, the perfect crystal's highest filled level lies 0.09 eV below the valence-band top, and the hole gains up to 0.14 eV by exchange with itself."]}, "run_times": {"this_property": ["Our DFT code, r²SCAN DFPT permittivity and Born charges with their ground state (24 atoms, 75 k-points, 768-point k-mesh for the field's response in a reduced basis): 36 min on 32 vCPUs (AMD EPYC).", "Our DFT code, r²SCAN DFPT permittivity and Born charges with their ground state (24 atoms, 18 k-points): 20 min on 16 vCPUs (AMD EPYC).", "Our DFT code, r²SCAN DFPT permittivity and Born charges with their ground state (24 atoms, 288 k-points, further k-points of its own for the field's response): 16 min on 16 vCPUs (AMD EPYC).", "Our DFT code, RPA@r²SCAN dielectric matrix at one q-point with its ground state (24 atoms, 2 k-points, 2,365 empty bands, 100 eV screening cutoff): 2.5 min on 16 vCPUs (AMD EPYC).", "Our DFT code, DD-RSH-CAM single point (24 atoms, 30 k-points): 9.4 min on 32 vCPUs (AMD EPYC).", "Our DFT code, r²SCAN single point (24 atoms, 18 k-points): 31 s on 4 vCPUs (AMD EPYC).", "Our DFT code, HSE06 single point, 2 runs (24 atoms, 30 k-points): 5.0 to 5.2 min each on 32 vCPUs (AMD EPYC).", "Our DFT code, HSE06 single point with band energies (24 atoms, 30 k-points, bands at 5 k-points): 8.4 min on 32 vCPUs (AMD EPYC).", "Our DFT code, r²SCAN single point with band energies (24 atoms, 45 k-points, bands at 4 k-points): 22 s on 16 vCPUs (AMD EPYC).", "Our DFT code, r²SCAN DFPT Γ-point phonons with their ground state (24 atoms, 18 k-points): 3.8 min on 16 vCPUs (AMD EPYC).", "pydefect, finite-size charge corrections, 10 runs: 2 to 4 s each on 4 vCPUs (AMD EPYC), summing to 32 s.", "Its runs, timed or not, include those on the perfect crystal, and the semilocal search for the defect's structures."]}}